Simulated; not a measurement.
{"material": "amorphous Zr₆₅Ta₂₉Hf₆ oxide", "family": "optical oxide films and glasses", "design": {"base": "Zr", "second": "Ta", "second_percent": 29, "third": "Hf", "third_percent": 6, "fourth": null, "fourth_percent": 0}, "nominal_atomic_percent": {"Hf": 1.91, "O": 68.2, "Ta": 9.22, "Zr": 20.67}, "method": "One cell of this glass, which learned potentials quenched from the melt and DFT then relaxed. One cell's values scatter about the glass's. Springs kept the hot anions from pairing. So fast a quench leaves more disorder than a real glass has, and the composition may really crystallise or unmix. VASP then calculated the cells in r²SCAN+rVV10 at one k-point, without spin. A cell counts as relaxed if no force is over 0.15 eV/Å. A learned potential proposes how the ions follow a strain or a field, and directions in which it slides are pinned. That can leave one cell's modulus a fifth too high. The moduli are Voigt's averages, an upper bound. Neighbours are counted within 1.32 times the cation's usual distance to its three nearest anions, and their means are over the cations. The mean bond length averages each kind of bond's median. The formation energy is from the elements' crystals and molecules, whose runs had their own cutoff and k-meshes, with no correction. The electrons' responses are plain r²SCAN's. The spectrum is of independent electrons on a finer mesh, with the empty bands raised by HSE06's shift. Tauc's line is fitted where α is 30,000 to 200,000 per cm, and no gap is given where it ends well below the cells' lowest transitions. The index is at 633 nm, from ε∞ in a finite field, with that spectrum's dispersion.", "check_against_measurements": {"summary": "Against measurements on dense films and bulk glasses of oxides and oxynitrides, this method's mean error, and its root-mean-square error in a change, were: density 1% low and 5% (45 cases); Young's modulus 18% low and 21% (29 cases); index 1% high and 3% (34 cases); dielectric constant κ 3% low and 37% (76 cases); Tauc gap 13% low and 23% (31 cases, and 1 with no value). Over amorphous materials of all sorts, they were 1% high and 2% for 50 bond lengths, and 1% high and 13% for 53 coordination numbers. No formation energy or thermal conductivity was compared.", "properties": {"density": {"bar": "met", "least_change_taken_as_resolved": "12%"}, "Young's modulus": {"bar": "missed, with an error in a change of 21% (23% among films), against a bar of 11% and 64% for predicting no change", "least_change_taken_as_resolved": "26%"}, "refractive index": {"bar": "missed, with an error in a change of 4.1% among films, against a bar of 3.5% and 19% for predicting no change", "least_change_taken_as_resolved": "7%"}, "dielectric constant κ": {"bar": "missed, with an error in a change of 37% (45% among films), against a bar of 15% and 90% for predicting no change", "least_change_taken_as_resolved": "57%"}, "Tauc gap": {"bar": "missed, with an error in a change of 23%, against a bar of 9% and 39% for predicting no change", "least_change_taken_as_resolved": "26%"}, "mean bond length": {"bar": "missed, with an error in a change of 2.7% among films, against a bar of 2% and 22% for predicting no change", "least_change_taken_as_resolved": "4%"}, "mean coordination number": {"bar": "missed, with an error in a change of 13% (15% among films), against a bar of 10% and 69% for predicting no change", "least_change_taken_as_resolved": "17%"}}}, "known_limit": "In the comparison with measurements, five of nine films with much La or Zr had a calculated κ of 1.6 to 1.8 times the measured one, though two of LaLuO₃ had a third too little. So a rise in κ that comes from adding either may not be real.", "atoms_in_the_cell": {"Hf": 3, "O": 68, "Ta": 8, "Zr": 21}, "density_g_per_cm3": 6.495, "youngs_modulus_gpa": 118.691, "mean_coordination": 6.312, "mean_bond_length_angstrom": 2.095, "formation_energy_ev_per_atom": -3.494, "bulk_modulus_gpa": 110.842, "shear_modulus_gpa": 44.906, "failures": [], "structure_from_the_learned_potential": {"cubic_cell_side_angstrom": 10.875, "positions_angstrom": {"Hf": [[7.201, 9.735, 0.638], [9.783, 10.844, 2.375], [7.898, 9.189, 8.073]], "O": [[0.949, 0.96, 3.945], [10.426, 1.71, 1.599], [8.713, 1.185, 4.182], [3.272, 0.816, 10.659], [9.88, 9.073, 8.645], [6.082, 0.485, 4.66], [0.563, 0.343, 9.739], [3.497, 9.732, 5.426], [9.206, 5.356, 10.217], [0.421, 3.509, 10.648], [1.145, 8.877, 4.768], [9.067, 4.202, 1.518], [7.983, 6.077, 3.069], [2.249, 5.257, 6.459], [4.67, 6.957, 9.437], [5.835, 4.86, 6.503], [2.322, 6.286, 3.765], [2.073, 3.332, 2.148], [6.815, 2.538, 1.099], [6.189, 9.311, 6.584], [3.565, 3.776, 4.733], [7.888, 0.176, 6.938], [6.984, 5.926, 0.537], [1.636, 10.206, 7.347], [4.509, 5.784, 1.752], [2.277, 9.374, 10.251], [7.654, 0.016, 2.293], [10.679, 0.066, 5.923], [9.42, 3.898, 5.942], [1.855, 7.768, 7.808], [3.843, 4.277, 8.155], [10.606, 6.79, 5.568], [3.072, 10.859, 2.553], [9.278, 10.184, 0.492], [0.52, 4.177, 8.369], [4.195, 10.636, 8.214], [0.969, 3.057, 6.043], [9.37, 9.445, 3.842], [4.172, 6.884, 6.427], [2.19, 5.821, 10.008], [6.255, 2.312, 9.377], [10.631, 6.414, 8.105], [3.964, 3.663, 10.875], [5.482, 8.575, 1.408], [5.501, 10.849, 0.513], [0.615, 5.366, 1.184], [7.28, 2.832, 7.07], [7.317, 8.344, 9.956], [10.387, 7.054, 2.83], [8.003, 8.063, 1.592], [6.701, 4.778, 9.161], [2.78, 8.081, 1.714], [4.752, 2.137, 7.001], [8.834, 8.688, 6.255], [7.593, 10.799, 9.398], [5.261, 6.314, 4.223], [6.907, 3.433, 3.864], [0.469, 9.584, 1.797], [7.869, 6.234, 5.625], [9.752, 1.831, 7.588], [8.926, 2.451, 9.818], [10.636, 3.447, 3.722], [3.005, 1.282, 5.413], [6.964, 8.348, 4.265], [7.02, 7.2, 7.864], [4.695, 2.016, 2.4], [10.652, 7.356, 10.753], [2.119, 1.867, 8.314]], "Ta": [[7.989, 1.505, 8.346], [6.454, 6.663, 9.622], [0.0, 3.504, 1.908], [5.604, 3.59, 7.925], [0.236, 5.45, 9.917], [1.644, 10.571, 5.426], [2.525, 0.006, 9.016], [3.571, 5.657, 4.912]], "Zr": [[0.108, 5.028, 6.531], [3.105, 6.389, 8.181], [4.78, 0.001, 6.253], [7.798, 3.818, 10.811], [1.285, 8.004, 2.941], [0.175, 2.218, 9.137], [7.842, 10.216, 4.994], [4.934, 1.952, 0.248], [6.148, 7.328, 5.925], [2.817, 3.044, 6.719], [6.154, 6.909, 2.353], [2.932, 4.986, 0.99], [8.986, 7.421, 4.31], [0.054, 8.261, 7.083], [6.654, 1.702, 3.039], [9.169, 6.415, 1.289], [2.873, 1.838, 3.325], [3.681, 9.759, 1.029], [10.296, 1.961, 5.277], [0.078, 9.342, 10.601], [7.523, 4.281, 5.468]]}}, "structure_relaxed_by_dft": {"cubic_cell_side_angstrom": 10.843, "positions_angstrom": {"Hf": [[7.191, 9.715, 0.671], [9.805, 10.821, 2.396], [7.861, 9.179, 8.051]], "O": [[0.913, 0.914, 3.93], [10.445, 1.698, 1.56], [8.707, 1.179, 4.17], [3.28, 0.771, 10.624], [9.846, 9.068, 8.615], [6.045, 0.471, 4.632], [0.561, 0.342, 9.705], [3.501, 9.685, 5.45], [9.162, 5.348, 10.174], [0.408, 3.55, 10.612], [1.175, 8.821, 4.718], [9.034, 4.187, 1.511], [7.95, 6.014, 3.087], [2.247, 5.237, 6.415], [4.655, 6.996, 9.436], [5.811, 4.852, 6.446], [2.327, 6.222, 3.705], [2.054, 3.343, 2.148], [6.791, 2.519, 1.082], [6.185, 9.299, 6.571], [3.56, 3.734, 4.714], [7.87, 0.195, 6.903], [6.974, 5.9, 0.551], [1.627, 10.116, 7.32], [4.519, 5.761, 1.771], [2.25, 9.319, 10.205], [7.659, 10.802, 2.367], [10.655, 10.84, 5.93], [9.386, 3.887, 5.925], [1.82, 7.705, 7.756], [3.827, 4.289, 8.132], [10.579, 6.792, 5.543], [3.076, 10.796, 2.592], [9.25, 10.181, 0.516], [0.571, 4.164, 8.321], [4.2, 10.572, 8.205], [0.965, 3.048, 5.988], [9.381, 9.408, 3.842], [4.164, 6.855, 6.405], [2.173, 5.836, 9.981], [6.228, 2.324, 9.344], [10.564, 6.396, 8.078], [3.924, 3.685, 0.006], [5.474, 8.524, 1.343], [5.512, 0.026, 0.658], [0.608, 5.379, 1.201], [7.27, 2.853, 7.044], [7.34, 8.338, 9.95], [10.349, 7.018, 2.824], [7.989, 8.036, 1.632], [6.661, 4.794, 9.123], [2.781, 7.987, 1.648], [4.726, 2.135, 6.982], [8.794, 8.664, 6.232], [7.544, 10.784, 9.38], [5.255, 6.31, 4.221], [6.857, 3.376, 3.84], [0.489, 9.55, 1.79], [7.852, 6.232, 5.632], [9.746, 1.818, 7.563], [8.9, 2.468, 9.777], [10.585, 3.41, 3.717], [2.992, 1.268, 5.391], [6.937, 8.328, 4.237], [6.99, 7.205, 7.857], [4.641, 2.055, 2.386], [10.609, 7.338, 10.724], [2.119, 1.836, 8.285]], "Ta": [[7.962, 1.514, 8.317], [6.441, 6.675, 9.623], [0.003, 3.501, 1.908], [5.587, 3.596, 7.887], [0.222, 5.468, 9.855], [1.663, 10.515, 5.373], [2.511, 10.813, 8.974], [3.566, 5.616, 4.891]], "Zr": [[0.1, 5.032, 6.496], [3.113, 6.387, 8.17], [4.781, 0.017, 6.247], [7.754, 3.826, 10.778], [1.29, 7.936, 2.89], [0.177, 2.229, 9.126], [7.821, 10.185, 4.951], [4.888, 1.971, 0.24], [6.13, 7.312, 5.921], [2.783, 3.036, 6.721], [6.143, 6.886, 2.371], [2.903, 5.035, 1.01], [8.955, 7.407, 4.296], [0.048, 8.309, 7.024], [6.605, 1.66, 2.999], [9.144, 6.383, 1.289], [2.861, 1.859, 3.327], [3.678, 9.719, 1.043], [10.255, 1.923, 5.304], [0.054, 9.327, 10.556], [7.507, 4.285, 5.399]]}}, "run_times": ["melt and quench on the learned potential PET-MAD-S 1.6 (with VASP's single points, to correct its pressure), 6 runs (97 to 104 atoms): 7,849 to 9,278 s each on 4 vCPUs (AMD EPYC).", "r²SCAN+rVV10 relaxation in VASP, 6 runs (97 to 104 atoms): 312 to 1,678 s each on 16 vCPUs (AMD EPYC, Intel Xeon).", "r²SCAN response to a field in VASP, 4 runs (97 to 104 atoms): 1,474 to 3,761 s each on 16 vCPUs (AMD EPYC, Intel Xeon).", "r²SCAN+rVV10 force constants in VASP, 4 runs (97 to 104 atoms): 663 to 770 s each on 16 vCPUs (AMD EPYC, Intel Xeon).", "r²SCAN+rVV10 elastic constants in VASP, 6 runs (97 to 104 atoms): 967 to 1,354 s each on 16 vCPUs (AMD EPYC).", "HSE06 levels in VASP, 4 runs (97 to 104 atoms): 345 to 546 s each on 16 vCPUs (AMD EPYC, Intel Xeon).", "r²SCAN optical spectrum in VASP, 4 runs (97 to 104 atoms): 889 to 1,229 s each on 16 vCPUs (AMD EPYC)."]}